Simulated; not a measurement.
{"formula": "K3Tl2InO6", "space_group": "C2/m", "property": "relaxed structure and formation energy", "method": {"name": "r²SCAN", "program": "our DFT code", "known_error": "On oxides and halides in our tests, it missed measured formation enthalpies by 0.07 eV per atom and volumes by 1% on average. Its competing phases and elements may have used any of our builds. Put on one zero, their energies agreed within 0.13 meV per atom in nine of ten, but about one magnetic run in fifty ended in another state."}, "notes": ["A learned potential took the relaxation's first steps, and DFT finished it. No distortion of lower symmetry was looked for, except any that an order of spins or orbitals brings, so the crystal may be unstable against one.", "The values with spin–orbit coupling rest on a further run, with no atom moved. All the others leave it out. In our tests on six compounds, our DFT code and VASP differed by 0.01 eV per atom on average in the coupling's effect on the formation energy.", "The hull is built from a list of measured and predicted phases of these elements, in the same method. Most of those were relaxed by a learned potential and then loosely by DFT, which in a few left the potential's cell as it was.", "Without spin–orbit coupling, which lowers free atoms of Tl, Pb, Bi and Po, the cohesive energy is too high.", "A label such as K1 counts that element's sites, in the structure's order.", "The formation energy is relative to bcc K, hcp Tl, tetragonal In and O₂ molecules.", "Our list of phases has no other structure of this formula, so none was compared.", "The gap of an oxide of Zn, Cd, In or tetravalent Sn in r²SCAN is often half the real one."], "structure": {"cell": {"a": 5.893, "b": 10.206, "c": 6.412, "beta": 107.85}, "sites": [["K", "2a", 0, 0, 0], ["K", "4g", 0, 0.3314, 0], ["Tl", "4h", 0, 0.1665, 0.5], ["In", "2d", 0, 0.5, 0.5], ["O", "4i", 0.2431, 0, 0.6928], ["O", "8j", 0.2248, 0.3394, 0.6923]], "relaxed_in": "r²SCAN", "before_relaxation": {"source": "a calculated one from the Alexandria database", "space_group": "C2/m", "cell": {"a": 5.984, "b": 10.366, "c": 6.5, "beta": 107.88}, "sites": [["K", "2a", 0, 0, 0], ["K", "4g", 0, 0.3318, 0], ["Tl", "4h", 0, 0.1665, 0.5], ["In", "2d", 0, 0.5, 0.5], ["O", "4i", 0.2433, 0, 0.6932], ["O", "8j", 0.225, 0.3394, 0.693]]}}, "values": {"formation_energy_eV_per_atom": -1.391, "energy_above_hull_meV_per_atom": 2, "cohesive_energy_eV_per_atom": 3.57, "band_gap_eV": 1.62, "gap_is_direct": false, "least_direct_gap_eV": 1.73, "density_g_per_cm3": 6.67, "volume_Å3_per_atom": 15.3, "magnetic_order": "none", "formation_energy_with_spin_orbit_eV_per_atom": -1.375, "band_gap_with_spin_orbit_eV": 1.59, "least_direct_gap_with_spin_orbit_eV": 1.69, "dimensions_of_bonding": 3, "is_polar": false, "nearest_neighbours_Å": {"In–O": 2.23, "Tl–O": 2.32, "K–O": 2.69}, "neighbours": {"K1": "6 O (4 at 2.69 and 2 at 2.77 Å) [KO₆ octahedron, angles 75 to 105°]", "K2": "6 O (2 at 2.69, 2 at 2.70 and 2 at 2.76 Å) [KO₆ octahedron, angles 75 to 103°]", "Tl": "6 O at 2.32 Å [TlO₆ octahedron, angles 81 to 97°]", "In": "6 O at 2.23 Å [InO₆ octahedron, angles 85 to 95°]", "O1": "1 In at 2.23 Å, 2 Tl at 2.32 Å and 3 K (2 at 2.70 and 1 at 2.77 Å)", "O2": "1 In at 2.23 Å, 2 Tl at 2.32 Å and 3 K (2 at 2.69 and 1 at 2.76 Å)"}, "shortest_distances_of_other_pairs_Å": {"K–K": 3.38, "Tl–Tl": 3.4, "Tl–In": 3.4, "K–Tl": 3.62, "K–In": 3.63}, "lowest_mixture_of_other_formulas": [{"formula": "KTlO2", "space_group": "R-3m", "share_of_atoms": 0.667, "formation_energy_eV_per_atom": -1.182, "structure_is_from": "the Materials Project"}, {"formula": "KInO2", "space_group": "R-3m", "share_of_atoms": 0.333, "formation_energy_eV_per_atom": -1.816, "structure_is_from": "the Materials Project"}], "energy_above_that_mixture_meV_per_atom": 2}, "notes_on_the_results": {"notes": ["Through its 6 O, Tl shares edges with 3 Tl and 3 In. Through its 6 O, In shares edges with 6 Tl. That count leaves out K.", "No moments survive from a start with parallel spins.", "The band gap is indirect, from a point near k = (0.62, 0.02, 0.04) to Γ. The least direct gap lies at Γ. Here k is in the reciprocal axes of the conventional cell."]}, "run_times": {"relaxation_and_ground_state": ["The learned potential PET-MAD, first guess at the structure, which DFT may not use (12 atoms): 16 s on 4 vCPUs (Intel Xeon).", "Our DFT code, r²SCAN single point, 3 runs (12 atoms): from 12 s (32 k-points) to 21 s (192 k-points) on 4 vCPUs (Intel Xeon), summing to 48 s.", "Our DFT code, r²SCAN relaxation (12 atoms, 60 k-points, 4 steps): 22 s on 4 vCPUs (Intel Xeon).", "Our DFT code, r²SCAN single point with band energies (12 atoms, 60 k-points, bands at 119 k-points): 6 s on 16 vCPUs (AMD EPYC).", "Our DFT code, r²SCAN single point with band energies, 2 runs (12 atoms, 60 k-points): 14 s (bands at 17 k-points) and 18 s (bands at 54 k-points) on 4 vCPUs (Intel Xeon).", "Our DFT code, r²SCAN+SOC single point with band energies (12 atoms, 32 k-points, bands at 10 k-points): 4 s on 16 vCPUs (AMD EPYC).", "Together these used 11 vCPU-minutes."]}}